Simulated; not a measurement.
{"formula": "Fe3Co", "space_group": "P2/m", "property": "magnetic ground state among collinear orders", "method": {"name": "r²SCAN", "program": "dft", "known_error": "On metals of V to Ni other than oxides and halides in our tests, it told rightly whether a magnet has a net moment or is an antiferromagnet in 82 of 96, made strong magnets' net moments 14% too large on average, and gave moments to 13 of 22 that have no magnetic order. Its competing phases and elements may have used any of our builds. Put on one zero, their energies agreed within 0.13 meV per atom in nine of ten, but about one magnetic run in fifty ended in another state."}, "notes": ["The moments are spins alone, and a site's is that within a sphere whose radius is about 0.4 of its atom's shortest bond.", "A label such as Fe1 counts that element's sites, in the structure's order.", "Moments that are too large can reverse the polarisation's sign, as they do in iron.", "r²SCAN puts the magnetic metals Cr, Fe and Co too low in energy beside many of their compounds, so one that has been made can seem unstable, most of all where that element is among its competing phases.", "In our tests r²SCAN made most magnetic metals' net moments too large, a few by over half. A weak moment can be several times too large, and even a large one may not be real."], "caution": "Some of these results are doubtful; see the notes after them.", "values": {"magnetic_order": "ferromagnetic", "kind_of_order_is_decided_in_this_method": true, "net_moment_μB_per_formula_unit": 9.81, "magnetisation_T": 2.49, "site_moments_μB": {"Fe1": 2.8, "Fe2": 2.79, "Co": 2.0}, "spin_polarisation_at_fermi_level_percent": -23, "list_of_orders": [{"order": "parallel spins", "energy_meV_per_magnetic_atom": 0}, {"order": "spins opposed in none of the Fe2–Fe2 pairs at 2.45 Å, half of the Co–Fe2 pairs at 2.45 Å, half of the Co–Fe1 pairs at 2.45 Å and none of the Fe1–Fe2 pairs at 2.47 Å", "energy_meV_per_magnetic_atom": 213}, {"order": "spins opposed in none of the Fe2–Fe2 pairs at 2.45 Å, half of the Co–Fe2 pairs at 2.45 Å, none of the Co–Fe1 pairs at 2.45 Å and half of the Fe1–Fe2 pairs at 2.47 Å", "energy_meV_per_magnetic_atom": 235}, {"order": "spins opposed in all of the Fe2–Fe2 pairs at 2.45 Å, half of the Co–Fe2 pairs at 2.45 Å, none of the Co–Fe1 pairs at 2.45 Å and half of the Fe1–Fe2 pairs at 2.47 Å", "energy_meV_per_magnetic_atom": 333}]}, "measured": ["Measured on Fe3Co (phase not stated): saturation magnetisation 2.504 T (298 K).", "Measured on Fe3Co (phase not stated): saturation moment per atom 2.5 μB (approximate peak value of Fe-Co alloys near this composition)."], "structure": {"cell": {"a": 2.473, "b": 4.007, "c": 4.708, "beta": 100.41}, "sites": [["Fe", "1a", 0, 0, 0], ["Fe", "2n", 0.2592, 0.5, 0.7492], ["Co", "1g", 0.5, 0, 0.5]], "relaxed_in": "r²SCAN", "starting_structure": "a calculated one from the Alexandria database"}, "ground_state": {"method": "r²SCAN", "program": "dft", "energy_above_hull_meV_per_atom": 29}, "notes_on_the_results": {"notes": ["By their coarse meshes of k-points, the list's energies can be several meV off.", "The polarisation is averaged over about 0.1 eV, and is negative since it favours the minority spin.", "Another structure of this formula, one from the Materials Project in space group P4/mmm, lies 24 meV per atom below the crystal.", "This is the lowest state found from 22 collinear starts. The list's distances and energies, per Fe or Co atom, are from rougher runs with fewer k-points, on the structure relaxed from parallel spins. With the two compared states relaxed and with the full k-points, the best other state lies 199 meV per Fe or Co atom higher. The list leaves out further states, from +316 up."]}}